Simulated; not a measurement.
{"formula": "Ti2FePtSb2", "space_group": "I-42d", "property": "Seebeck coefficient against doping and temperature", "of": {"carriers": "electrons"}, "method": {"name": "Boltzmann equation at a constant relaxation time, on HSE06's bands with spin–orbit coupling", "program": "The DFT code and BoltzTraP2 26.3.1", "known_error": "In our tests on 16 doped crystals with gaps under 1 eV in r²SCAN, it missed 66 measured coefficients by 20 μV/K in the median, and nine in ten by under 70. Our tests had bands that were fitted to HSE06's levels at fewer k-points."}, "notes": ["In an intermetallic compound of a transition metal, HSE06 can make the gap far too wide.", "Each mass is that of one parabolic band with as many electrons and the same conductivity or Seebeck coefficient.", "The values without an axis are for grains of all orientations side by side.", "While one sign of carrier conducts, the coefficient depends on how the relaxation time changes with energy, and not on its length. The second set of values has scattering in proportion to the density of states, which in doped crystals missed measurements by more, nearly always falling short, and sometimes had the wrong sign.", "Doping only moves the Fermi level in the static crystal's bands, which is crude at 10²¹ per cm³. Phonon drag and polarons are left out, and whether the crystal can be so doped or so heated isn't calculated."], "caution": "Some of these results are doubtful; see the notes after them.", "values": {"net_doping_per_cm3": [1e+18, 1e+19, 1e+20, 1e+21], "seebeck_coefficient_microvolt_per_K": {"300 K": [-704, -506, -311, -140], "600 K": [-798, -600, -402, -211], "900 K": [-834, -646, -448, -253]}, "seebeck_coefficient_with_scattering_by_density_of_states_microvolt_per_K": {"300 K": [-635, -437, -244, -90], "600 K": [-733, -535, -338, -153], "900 K": [-762, -588, -390, -198]}, "seebeck_coefficient_by_axis_microvolt_per_K": {"a": {"300 K": [-708, -510, -316, -145], "600 K": [-803, -605, -407, -216], "900 K": [-836, -649, -451, -255]}, "c": {"300 K": [-691, -493, -298, -123], "600 K": [-780, -581, -384, -194], "900 K": [-824, -635, -438, -244]}}, "conductivity_over_relaxation_time_1e18_per_ohm_m_s": {"300 K": [0.01, 0.1, 1.0, 9.9], "600 K": [0.0091, 0.091, 0.9, 8.7], "900 K": [0.0077, 0.076, 0.76, 7.3]}, "conductivity_over_relaxation_time_by_axis_1e18_per_ohm_m_s": {"a": {"300 K": [0.011, 0.11, 1.1, 11], "600 K": [0.011, 0.11, 1.1, 10], "900 K": [0.0092, 0.091, 0.91, 8.8]}, "c": {"300 K": [0.0077, 0.077, 0.76, 6.8], "600 K": [0.006, 0.06, 0.59, 5.4], "900 K": [0.0047, 0.047, 0.46, 4.4]}}, "undoped_seebeck_coefficient_microvolt_per_K": {"900 K": 247}, "undoped_seebeck_coefficient_with_scattering_by_density_of_states_microvolt_per_K": {"900 K": 544}, "undoped_seebeck_coefficient_by_axis_microvolt_per_K": {"a": {"900 K": 254}, "c": {"900 K": 222}}, "undoped_conductivity_over_relaxation_time_1e18_per_ohm_m_s": {"900 K": 0.0011}, "undoped_conductivity_over_relaxation_time_by_axis_1e18_per_ohm_m_s": {"a": {"900 K": 0.0013}, "c": {"900 K": 0.00066}}, "undoped_carriers_of_each_sign_per_cm3": {"900 K": 5.5e+16}, "fermi_level_above_the_conduction_band_bottom_eV": {"300 K": [-0.14, -0.08, -0.02, 0.06], "600 K": [-0.35, -0.23, -0.11, 0.03], "900 K": [-0.58, -0.4, -0.22, -0.03]}, "conductivity_mass_in_electron_masses": {"300 K": [2.8, 2.8, 2.8, 2.8], "600 K": [3.1, 3.1, 3.1, 3.2], "900 K": [3.7, 3.7, 3.7, 3.8]}, "seebeck_mass_in_electron_masses": {"300 K": [5.1, 5.1, 5.2, 5.5], "600 K": [5.3, 5.3, 5.3, 5.3], "900 K": [5.1, 5.1, 5.1, 5.0]}, "highest_power_factor_over_relaxation_time_1e10_W_per_m_K2_s": {"300 K": 19, "600 K": 39, "900 K": 47}, "doping_at_that_power_factor_per_cm3": {"300 K": 1e+21, "600 K": 1e+21, "900 K": 1e+21}, "seebeck_coefficient_at_that_power_factor_microvolt_per_K": {"300 K": -140, "600 K": -211, "900 K": -253}, "gap_of_these_bands_eV": 1.55}, "structure": {"cell": {"a": 6.056, "c": 11.966}, "sites": [["Ti", "8d", 0.2374, 0.25, 0.125], ["Fe", "4a", 0, 0, 0], ["Pt", "4b", 0, 0, 0.5], ["Sb", "8d", 0.769, 0.25, 0.125]], "relaxed_in": "r²SCAN", "starting_structure": "a calculated one from the Open Quantum Materials Database"}, "ground_state": {"method": "r²SCAN", "program": "dft", "energy_above_hull_meV_per_atom": 0, "magnetic_order": "none"}, "notes_on_the_results": {"notes": ["HSE06's levels were calculated at every k-point. A rough fit to them, from r²SCAN's bands, served only to choose the first of those k-points.", "The bands have a gap of 1.55 eV, against a gap of 1.00 eV in r²SCAN with spin–orbit coupling.", "Within 0.3 eV of their bottom, the conduction bands have minima at the zone-boundary point k = (0, 0, 1) (one valley, shared by 2 bands), at Γ (one valley, 0.02 eV higher), at Γ (one valley, 0.07 eV higher), at the zone-boundary point k = (0, 0, 1) (one valley, shared by 2 bands, 0.07 eV higher) and further off at other points. Here k is in the reciprocal axes of the conventional cell. Valleys with a barrier of under 15 meV between them count as one. Where two bands cross, the interpolation can make the crossing look like a valley.", "The sums count the calculated bands' states within 1.2 eV of the band edges, with BoltzTraP2's limit on the Fermi function's argument (fd._FD_XMAX) set to 60. For the second set, our script finds the mean squared velocity at each energy in bins of 0.005 meV, on up to eight randomly shifted k-meshes. Some of the higher conduction bands in that range were left out, which can make the values at 900 K slightly off.", "BoltzTraP2 interpolated the bands from 124 k-points that symmetry leaves distinct, and misses further points near the edges by about 3 meV. As a check, the sums were repeated with those further points in the interpolation, with other random shifts. That changes the given tables of Seebeck coefficients and conductivities by 8% or less, with a coefficient's size taken as at least 86 μV/K and at most 500.", "The undoped crystal's own electrons and holes change the coefficient by 10 μV/K or more up to 10¹⁸ per cm³ at 900 K, and the second set's often at heavier doping and lower temperature too. Those values hang on the gap, and on giving electrons and holes the same relaxation time.", "The undoped values hang on the gap, and the coefficient above all on the assumption that electrons and holes have the same relaxation time. At 900 K they hold only for a perfect crystal, since a real one's defects can outnumber so few carriers. At 300 and 600 K so few carriers cross the gap that they aren't given.", "The highest power factor is sought among the dopings of 10¹⁷ to 10²¹ per cm³ that give the coefficient the carriers' own sign, and leave the Fermi level within 0.5 eV of the gap. At 300, 600 and 900 K it is still rising at one of those limits.", "The remaining notes are on the crystal's structure and ground state.", "Without spin–orbit coupling, a narrow gap in r²SCAN of a compound of Sb, Te, Hg or Tl can be too wide as well as too narrow."]}, "run_times": {"this_property": ["r²SCAN+SOC single point with band energies, 7 runs (12 atoms, 75 k-points): from 17 s (bands at 5 k-points) to 37 s (bands at 54 k-points) on 16 vCPUs, summing to 2.7 min.", "Gaussian-process model of a hybrid's correction to the bands, 5 runs: 1 to 5 s each on 4 vCPUs (Intel Xeon), summing to 15 s.", "HSE06+SOC single point with band energies, 5 runs (12 atoms, 16 k-points, light settings): from 3.0 min (bands at 12 k-points) to 4.2 min (bands at 9 k-points) on 16 vCPUs, summing to 18 min.", "HSE06+SOC single point with band energies, 4 runs (12 atoms, 16 k-points, light settings): from 4.9 min (bands at 9 k-points) to 41 min (bands at 83 k-points) on 16 vCPUs (Intel Xeon), summing to 91 min.", "BoltzTraP2, band interpolation and Boltzmann transport, 2 runs (12 atoms, 40 bands): 68 s (124 irreducible k-points) and 96 s (156 irreducible k-points) on 4 vCPUs (AMD EPYC).", "BoltzTraP2, band interpolation and search for valleys (12 atoms, 40 bands, 124 irreducible k-points): 7 s on 4 vCPUs (AMD EPYC).", "Together these used 30 vCPU-hours."]}}